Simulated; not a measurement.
{"formula": "CsTbS2", "space_group": "R-3m", "property": "surface energy and band edges", "of": {"face": "(1 0 -1 1)", "termination": "half a plane of Cs, with S at 0.80 Å beneath it as cut"}, "method": {"name": "r²SCAN+rVV10 on a slab, with HSE06 for the band edges that are marked so", "program": "our DFT code", "known_error": "In our tests on ten faces, ionisation energies were on average 0.4 eV off in HSE06 and 0.8 in r²SCAN, and up to 1.1 and 1.7 too low (MgO), and seven faces' affinities 0.3 and 0.4 eV off on average, and up to 0.9 and 1.2; the surface energy is untested."}, "notes": ["The band edges are the crystal's own, and leave out the face's states in the gap.", "The cut leaves half of one plane on each side, and a face that ends in a whole plane can have very different values.", "The cut breaks 9.1 Cs–S (3.46 Å) and 6.1 Tb–S (2.78 Å) bonds per nm², for the two new faces together.", "The band edges leave out the 4f levels of Tb, which may really lie in the gap and set the ionisation energy or the affinity.", "The slab is bare and stoichiometric. A learned potential (PET-OMat) chose its cut and starting positions, from which r²SCAN+rVV10 relaxed it, with its middle held. A reconstruction may have been missed.", "The remaining notes are on the crystal's structure and ground state.", "Tb is calculated as trivalent, with its 4f electrons held in the core, so their moment and levels are left out. Its PAW file is pslibrary's, regenerated with an added f projector that was set by agreement with VASP.", "The gap in r²SCAN+rVV10 is usually too narrow, but the 4f levels that are left out, above all Pr's and Tb's, can really lie inside a wide gap, and make the real one narrower still."], "structure": {"cell": {"a": 4.073, "c": 24.077}, "sites": [["Cs", "3a", 0, 0, 0], ["Tb", "3b", 0, 0, 0.5], ["S", "6c", 0, 0, 0.2279]], "relaxed_in": "r²SCAN+rVV10", "starting_structure": "a calculated one from the Materials Project", "slab": {"atoms": 48, "thickness_A": 20.9, "surface_cell": {"a": 8.15, "b": 8.36, "gamma": 104.1}}}, "values": {"surface_energy_J_per_m2": 0.62, "ionisation_energy_eV": 4.24, "electron_affinity_eV": 1.84, "ionisation_energy_hse06_eV": 4.57, "electron_affinity_hse06_eV": 1.58, "gap_at_face_eV": 2.29, "filled_surface_states_above_valence_top_eV": 0.1, "tensile_surface_stress_averaged_over_directions_N_per_m": 0.4, "outer_atoms_move_out_from_slab_middle_A": {"Cs": 0.41}}, "ground_state": {"method": "r²SCAN+rVV10", "program": "our DFT code", "energy_above_hull_meV_per_atom": 0, "magnetic_order_without_4f_moments": "none"}, "run_times": {"this_property": ["The learned potential PET-OMat, first guess at the structure, which DFT may not use (4 atoms): 9 s on 4 vCPUs (Intel Xeon).", "The learned potential PET-OMat, screening and relaxations of candidate slabs, 3 runs (at most 128 atoms): from 20 s (1 face) to 2.5 min (13 faces) on 16 vCPUs, summing to 3.4 min.", "Our DFT code, r²SCAN+rVV10 relaxation in a fixed cell, 6 runs (cell with vacuum): from 11 s (24 atoms, 12 k-points, 2 steps) to 43 s (32 atoms, 4 k-points, 9 steps) on 16 vCPUs (AMD EPYC), summing to 2.2 min.", "Our DFT code, r²SCAN+rVV10 single point, 6 runs (cell with vacuum): from 10 s (24 atoms, 15 k-points) to 33 s (48 atoms, 9 k-points) on 16 vCPUs (AMD EPYC), summing to 1.8 min.", "Our DFT code, r²SCAN+rVV10 single point, 6 runs: from 10 s (4 atoms, 120 k-points) to 20 s (16 atoms, 15 k-points, cell with vacuum) on 4 vCPUs (AMD EPYC), summing to 86 s.", "Our DFT code, r²SCAN+rVV10 single point with band energies, 3 runs (cell with vacuum): from 22 s (24 atoms, 15 k-points, bands at 26 k-points) to 56 s (48 atoms, 9 k-points, bands at 20 k-points) on 16 vCPUs (AMD EPYC), summing to 1.8 min.", "Our DFT code, r²SCAN+rVV10 single point with band energies, 2 runs (4 atoms, bands at 1 k-point): 5 s (100 k-points) and 5 s (64 k-points) on 4 vCPUs (AMD EPYC).", "Our DFT code, HSE06 single point, 4 runs: from 13 s (4 atoms, 100 k-points) to 17 min (32 atoms, 4 k-points, cell with vacuum) on 16 vCPUs (AMD EPYC), summing to 22 min.", "Together these used 8.5 vCPU-hours.", "These runs were for 3 cuts of its faces together."]}}